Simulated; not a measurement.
{"title": "HF breaking the Si–O back bond of (*O)₃Si(CH₃), with a second HF as the proton's relay, on α-cristobalite SiO₂(101) with 4.9 Si–CH₃ per nm²", "sort": "cleavage of a back bond", "process": "chemical etching, by neutral molecules or atoms in a vacuum, with no ions, light or solvent", "equation": "(*O)₃Si(CH₃) + HF(g) + HF(g) → (*O)₂SiF(CH₃) + *OH + HF(g)", "notation": "A star marks an atom that is bound to the rest of the solid, a dot a dangling bond, and (g) one molecule or atom in the gas.", "surface": "α-cristobalite SiO₂(101) with 4.9 Si–CH₃ per nm².", "molecules": ["HF, hydrogen fluoride"], "series": [{"series": "A molecule breaks one of a surface atom's bonds (the etchant: HF; the surface: α-cristobalite SiO₂(101) with 4.9 Si–CH₃ per nm²; the site: 1; the bond: to *O (a back bond); the atom's end groups: (CH₃); the atom's bonds to the solid: 3)", "what_changes": "the proton's relay", "here": "HF"}, {"series": "A molecule breaks one of a surface atom's bonds (the etchant: HF; the proton's relay: HF; the atom's end groups: (CH₃); the atom's bonds to the solid: 3; the kind of bond: one to the solid)", "what_changes": "the surface and its site", "here": "α-cristobalite SiO₂(101) with 4.9 Si–CH₃ per nm²; site 1; (*O)₃Si(CH₃); bond to *O (a back bond)"}], "method": {"slab": "The slab was cut from the bulk crystal, with two sheets of tetrahedra. Its lowest layers are held at the bulk's places, and their cut bonds are capped with H. Its top was annealed with the learned potential PET-MAD-S 1.6, and r²SCAN+rVV10 then chose among several forms. For this record DFT relaxed all but the 40 held atoms of the slab's 128 (Si₃₂C₈H₃₂O₅₆), in a periodic cell of 12.86 by 12.86 Å at 99° (1.63 nm²) that is 25 Å high. The cell's sides and the held atoms' places were set beforehand, with our DFT code, another plane-wave PAW code.", "dft": "Plane-wave PAW DFT in VASP 6.6.1, with a cutoff of 500 eV, the Γ point alone, Gaussian smearing of 0.01 eV and a dipole correction. Each gas is one molecule in a box, at the same cutoff. The PAW datasets are VASP's C_GW_new, F_GW_new, H_GW, O_GW_new and Si, whose projectors are applied in real space on slabs. Structures were converged on r²SCAN+rVV10's own forces, to 0.03 eV/Å unless a doubt says otherwise, by our optimiser, in which a learned potential only chooses the next point. Each energy is then a single point from a fresh start, with its total moment held at a whole number. Where a closed shell on a slab had orbitals that polarise easily, or a narrow gap, a start with opposed moments was tried too, and a triplet if that won, if the gap was narrow or, in r²SCAN+rVV10, if one atom had filled and empty levels close together. A molecule with a small gap was tried at other total moments. Other methods began from r²SCAN+rVV10's moments, and on a slab kept an open shell's total. The lowest state is given, and that search can miss a lower one. The values in HSE06-D3(BJ), rev-vdW-DF2 and RPBE are such single points on r²SCAN+rVV10's structures, and not those methods' own minima or saddles. RPBE has no dispersion term, so can put a state that dispersion binds, as it does a large adsorbed molecule, far too high. Short launches in RPBE start each run, seed its spins, and print the charges of r²SCAN+rVV10's orbitals, which they then hold still. Their energies and forces, of which VASP can warn, aren't used. HSE06's exact exchange is on VASP's coarser grid (PRECFOCK = Fast), which by an estimate puts about 1% of such cases off by 0.02 to 0.05 eV, or over 10% of a small value.", "search": "Paths were searched with the potential PET-MAD (PET-MAD-S 1.6, learned from r²SCAN without spin), with D3(BJ) added. From 3 choices of reacting atoms it relaxed 177 poses with the bonds half made, tried to climb from 29 of them to saddles, and drove the bonds from 16 other starts, and found 34 paths, repeats included. 9 of the lowest paths were then tried in DFT. The record gives one that runs downhill from the gas if there is one, and otherwise the lowest, preferring those without side reactions. Each saddle has a negative curvature in DFT, and was followed down on both sides. A lower path, or another reaction altogether, may exist. Any barrier between the gas and the path's start wasn't searched for in DFT. Beside those counts, a second search from 40 new starts, with another learned potential, offered DFT two further paths. The lowest product was also sought by a second search, from new starts. Adsorbed forms were then sought again, by 234 relaxations on PET-MAD, this time also keeping those in which a proton passes to a base. DFT relaxed none of the new forms.", "clusters": "A value “on a cluster” is the slab's in HSE06-D3(BJ), plus the named method's less HSE06-D3(BJ)'s on CH10F2O3Si2, which is cut from each structure around the reacting atoms, with H on its 5 cut bonds. A gas is its own cluster. Those runs are PySCF's, all-electron and scalar-relativistic (X2C), with density fitting and no counterpoise correction. The functionals are in x2c-TZVPPall with added diffuse functions, and the VV10 and rVV10 terms are evaluated on densities that were converged without them. CCSD(T) is on restricted Hartree–Fock orbitals in x2c-TZVPPall, with a frozen core, and without the empty natural orbitals that MP2 and HSE06 hardly fill. MP2 adds those orbitals and the step to x2c-QZVPPall with diffuse functions, without extrapolating. Whatever the cluster leaves out, such as most of a molecule's binding by dispersion, stays the hybrid's. As a test of the cut, the change from r²SCAN+rVV10 to HSE06-D3(BJ) in the reaction energy differs by 0.04 eV between cluster and slab, or 9% of that value. In six steps of deposition, ωB97M-V's values on a cluster lay a mean 0.07 eV (6%) from its values on the whole slab in our DFT code, mostly binding more, and 0.19 eV (25%) for one adsorption.", "zero_point_terms": "They are harmonic, from the vibrations of 13 atoms at and around the reacting bonds, with all the others held. DFT's are from central differences of 0.03 Å, which soften the turning of an X–H, so that a free H₂'s or HF's reads up to about 200i cm⁻¹. "}, "known_errors": ["Where 17 saddles from the same search were set against experiments, mostly for small molecules on silicon and metals, r²SCAN+rVV10's energy from the gas was off by 0.38 eV on average (70% of their mean size), and too low in 16. On those molecules ωB97M-V (7%) and CCSD(T) (5%) met our marks. The highest step of one atom's removal didn't predict the measured activation energies of eight whole etches of Si and SiO₂, and missed our mark. Three of those, all by halogens or their atoms, had a stage for which no path to a stable product was found, and the other five were off by 0.8 eV on average (about 80%). These checks, and any counts of repeated searches, are from calculations in our DFT code, another code. The quickest 26 of 28 steps that were searched afresh in both codes had the same sort of outcome, though in one a search found only a part of the path. Their r²SCAN+rVV10 barriers and other energies differed by a mean 0.018 eV (under 2%), and by at most 0.05 eV but for two reaction energies (0.13 and 0.28 eV), whose searches probably found different products. The other 2 weren't compared.", "In a random 44 steps with a whole barrier, a harder search from another seed moved that by a mean 0.04 eV (3%), and lowered no highest saddle by over 0.05 eV, but in two it found only a barrier 0.3 or 0.5 eV (5 or 48%) higher. Of eight with a partial or stray path, it lowered one by 1.05 eV (75% of those barriers' mean). Of 11 with no barrier, it gave a saddle in one. ", "Energies are electronic ones, extrapolated to no smearing, with no zero-point, thermal or entropy terms and no spin–orbit coupling. They hold for this slab and coverage, and the slab's size wasn't varied for this case.", "A lower adsorbed form may still lie nearby. "], "doubts": ["Some of these results are doubtful; see the notes after them."], "reacting_bonds": {"mechanism_searched": "The reacting Si atom gains F, and the O atom from which it parts gains H. The proton goes by way of a second HF, which takes it and gives up one of its own.", "site_and_mechanism": "by a relay", "bonds_to_form": ["Si81–F129", "F131–H130", "O85–H132"], "bonds_to_break": ["F129–H130", "F131–H132", "Si81–O85"]}, "outcome": "One saddle was found on the path. The step's largest rise is from the adsorbed complex to the products apart.", "values": [{"quantity": "barrier, for a later part of the step", "definition": "The energy of the saddle less that of the adsorbed complex. The path itself starts 1.06 eV above the latter, and no barrier between those two was calculated.", "eV": {"r²SCAN+rVV10": 1.32, "CCSD(T) on a cluster": 1.39, "HSE06-D3(BJ)": 1.41, "rev-vdW-DF2": 1.38, "RPBE": 1.67, "ωB97M-V on a cluster": 1.32}, "agreement": "The slab's 3 methods with dispersion span 0.09 eV, or 7% of r²SCAN+rVV10's value.", "zero_point_term_to_add_eV": {"r²SCAN+rVV10": 0.04}}, {"quantity": "saddle's energy from the gas, for a later part of the step", "definition": "The energy of the saddle less that of the reactants apart. It's negative where the saddle lies below the gas's level.", "eV": {"r²SCAN+rVV10": 0.35, "CCSD(T) on a cluster": 0.62, "HSE06-D3(BJ)": 0.55, "rev-vdW-DF2": 0.48, "RPBE": 1.26, "ωB97M-V on a cluster": 0.49}, "agreement": "The slab's 3 methods with dispersion agree on the sign, and span 0.20 eV, or 57% of r²SCAN+rVV10's value. RPBE, without dispersion, has the same sign as r²SCAN+rVV10.", "zero_point_term_to_add_eV": {"r²SCAN+rVV10": 0.19}}, {"quantity": "reverse barrier, for a part of the step", "definition": "The energy of the saddle less that of the path's end.", "eV": {"r²SCAN+rVV10": 0.09, "CCSD(T) on a cluster": 0.12, "HSE06-D3(BJ)": 0.1, "rev-vdW-DF2": 0.02, "RPBE": 0.0, "ωB97M-V on a cluster": 0.07}, "agreement": "The slab's 3 methods with dispersion span 0.08 eV.", "zero_point_term_to_add_eV": {"r²SCAN+rVV10": 0.0}}, {"quantity": "largest rise", "definition": "Each method's own largest rise from one state to a later one, between the reactants and the products, among the states that it calculated. In r²SCAN+rVV10 it's from the adsorbed complex to the products apart. In r²SCAN+rVV10 its surface after the step lies 0.99 eV above the lowest product found, so a better way to the gas may need up to that much less.", "eV": {"r²SCAN+rVV10": 1.45, "CCSD(T) on a cluster": 1.42, "HSE06-D3(BJ)": 1.48, "rev-vdW-DF2": 1.52, "RPBE": 1.67, "ωB97M-V on a cluster": 1.42}, "agreement": "The slab's 3 methods with dispersion span 0.07 eV, or 5% of r²SCAN+rVV10's value.", "zero_point_term_to_add_eV": {"r²SCAN+rVV10": -0.03}}, {"quantity": "adsorption energy", "definition": "The energy of the adsorbed complex less that of the reactants apart. It's negative where the gas binds, before it reacts. Only places near the reacting sites were searched.", "eV": {"r²SCAN+rVV10": -0.97, "CCSD(T) on a cluster": -0.77, "HSE06-D3(BJ)": -0.86, "rev-vdW-DF2": -0.9, "RPBE": -0.41, "ωB97M-V on a cluster": -0.83}, "agreement": "The slab's 3 methods with dispersion agree on the sign, and span 0.11 eV, or 11% of r²SCAN+rVV10's value. RPBE, without dispersion, has the same sign as r²SCAN+rVV10.", "zero_point_term_to_add_eV": {"r²SCAN+rVV10": 0.16}}, {"quantity": "reaction energy", "definition": "The energy of the products apart less that of the reactants apart. It's negative where the step releases energy. The surface after was relaxed from this path's end, and may not be in its lowest form.", "eV": {"r²SCAN+rVV10": 0.48, "CCSD(T) on a cluster": 0.65, "HSE06-D3(BJ)": 0.62, "rev-vdW-DF2": 0.62, "RPBE": 1.2, "ωB97M-V on a cluster": 0.6}, "agreement": "The slab's 3 methods with dispersion agree on the sign, and span 0.14 eV, or 29% of r²SCAN+rVV10's value. RPBE, without dispersion, has the same sign as r²SCAN+rVV10.", "zero_point_term_to_add_eV": {"r²SCAN+rVV10": 0.13}}, {"quantity": "reaction energy to the lowest product found", "definition": "The same equation's energy, to the lowest product of a separate search over sites and conformers, which a learned potential proposed and DFT relaxed. No path to that product was calculated. This case's series take this value. Its route or site: by a relay. In it O57 is bonded to H132 and Si53; Si81 is bonded to F129, O78, O85 and C113; F129 is bonded to Si81; H132 is bonded to O57.", "eV": {"r²SCAN+rVV10": -0.51, "HSE06-D3(BJ)": -0.35, "rev-vdW-DF2": -0.42, "RPBE": -0.05}, "agreement": "The slab's 3 methods with dispersion agree on the sign, and span 0.16 eV, or 31% of r²SCAN+rVV10's value. RPBE, without dispersion, has the same sign as r²SCAN+rVV10."}, {"quantity": "reaction energy before anything leaves", "definition": "The energy of the path's end less that of the reactants apart.", "eV": {"r²SCAN+rVV10": 0.25, "CCSD(T) on a cluster": 0.5, "HSE06-D3(BJ)": 0.45, "rev-vdW-DF2": 0.45, "RPBE": 1.26, "ωB97M-V on a cluster": 0.42}, "agreement": "The slab's 3 methods with dispersion agree on the sign, and span 0.20 eV, or 80% of r²SCAN+rVV10's value. RPBE, without dispersion, has the same sign as r²SCAN+rVV10.", "zero_point_term_to_add_eV": {"r²SCAN+rVV10": 0.19}}, {"quantity": "desorption energy of what leaves", "definition": "The energy of the products apart less that of the path's end. It includes the surface's relaxation afterwards, and no barrier to it was searched for. In r²SCAN+rVV10 its surface after the step lies 0.99 eV above the lowest product found, so a better way to the gas may need up to that much less.", "eV": {"r²SCAN+rVV10": 0.23, "CCSD(T) on a cluster": 0.15, "HSE06-D3(BJ)": 0.16, "rev-vdW-DF2": 0.17, "RPBE": -0.06, "ωB97M-V on a cluster": 0.18}, "agreement": "The slab's 3 methods with dispersion agree on the sign, and span 0.07 eV, or 30% of r²SCAN+rVV10's value. RPBE, without dispersion, has the opposite sign to r²SCAN+rVV10.", "zero_point_term_to_add_eV": {"r²SCAN+rVV10": -0.07}}], "notes": ["No rate is given, since the barrier or the vibrations that were calculated don't support one."], "states": {"about": "All of these are r²SCAN+rVV10's, unless a key names another method. An atom's number is its place in the cell, and a bonded neighbour is any atom within about 1.3 times the sum of the covalent radii, which at a saddle can be a mere contact. Energies count from the surface before the step, with any arriving gas far away. An imaginary wavenumber is from DFT's curvature along a direction that the optimiser's model gave, so its size is roughly a lower limit. Stiff vibrations are the harmonic ones above 1300 cm⁻¹, of the atoms around the reacting bonds alone. A slab's gap and edges are those of the whole thin slab at its k-points, surface states and underside included, so they aren't the material's own. Where a molecule has no bound empty level, its LUMO is a state of its box. The dipole is the whole cell's, and is positive where its positive end is on top. Bader's charges are from VASP's smooth valence density, in basins that critic2 found, and in tests lay up to 0.23 e from those of our DFT code (about 6% of Si's, and 10% of H's). ", "in_order": [{"state": "the surface before the step", "is": "a minimum", "lengths_Å": {"Si81–O85": 1.62}, "stiff_vibrations_per_cm": [1442, 1443, 3029, 3106, 3125], "bonded_neighbours_Å": {"Si81": "O85 1.62, O57 1.63, O78 1.63, C113 1.84", "O85": "Si61 1.61, Si81 1.62"}, "bader_charges_e": {"Si81": 3.14, "O85": -1.63}, "gap_eV": {"r²SCAN+rVV10": 6.68, "HSE06-D3(BJ)": 7.36}, "band_edges_from_the_vacuum_eV": {"r²SCAN+rVV10": {"highest_filled": -7.32, "lowest_empty": -0.65}, "HSE06-D3(BJ)": {"highest_filled": -8.14, "lowest_empty": -0.78}}, "dipole_e_Å": 0.76, "angles_deg": {"Si81–O85–Si61": 140}}, {"state": "the first arriving gas", "is": "a molecule of HF", "lengths_Å": {"F129–H130": 0.92}, "stiff_vibrations_per_cm": [4055], "bonded_neighbours_Å": {"F129": "H130 0.92", "H130": "F129 0.92"}, "bader_charges_e": {"F129": -0.77, "H130": 0.77}, "homo_lumo_gap_eV": {"r²SCAN+rVV10": 9.72, "HSE06-D3(BJ)": 10.73}}, {"state": "the second arriving gas", "is": "a molecule of HF", "lengths_Å": {"F131–H132": 0.92}, "stiff_vibrations_per_cm": [4055], "bonded_neighbours_Å": {"F131": "H132 0.92", "H132": "F131 0.92"}, "bader_charges_e": {"F131": -0.77, "H132": 0.77}, "homo_lumo_gap_eV": {"r²SCAN+rVV10": 9.72, "HSE06-D3(BJ)": 10.73}}, {"state": "the adsorbed complex", "is": "a minimum off the path, the lowest that was found with the gas whole, which may lie at another site", "energy_eV": -0.97, "lengths_Å": {"F131–H130": 1.62, "F129–H130": 0.94, "F131–H132": 0.98, "H132–O85": 1.52, "H132–Si61": 2.59}, "stiff_vibrations_per_cm": [1440, 1447, 2965, 3024, 3103, 3120, 3586], "bonded_neighbours_Å": {"Si61": "O65 1.61, O45 1.61, O72 1.61, O85 1.65", "O85": "Si61 1.65, Si81 1.66", "F129": "H130 0.94", "H130": "F129 0.94", "F131": "H132 0.98", "H132": "F131 0.98"}, "bader_charges_e": {"Si61": 3.25, "O85": -1.61, "F129": -0.81, "H130": 0.78, "F131": -0.81, "H132": 0.77, "sum over the atoms from the gas": -0.08}, "gap_eV": {"r²SCAN+rVV10": 6.79, "HSE06-D3(BJ)": 7.6}, "dipole_e_Å": 0.38}, {"state": "the path's start", "is": "a minimum", "energy_eV": 0.09, "lengths_Å": {"Si81–F129": 1.86, "F131–H130": 1.01, "O85–H132": 1.01, "F129–H130": 1.35, "F131–H132": 1.54, "Si81–O85": 1.81}}, {"state": "the saddle", "is": "a saddle", "energy_eV": 0.35, "lengths_Å": {"Si81–F129": 1.67, "F131–H130": 0.95, "O85–H132": 0.97, "F129–H130": 1.59, "F131–H132": 1.83, "Si81–O85": 2.39}, "angles_deg": {"H130–F129–Si81": 148, "O85–Si81–F129": 69, "F129–H130–F131": 155, "H132–F131–H130": 75, "F131–H132–O85": 162, "Si81–O85–H132": 108}, "stiff_vibrations_per_cm": [1448, 1461, 3022, 3109, 3177, 3522, 3644], "bonded_neighbours_Å": {"Si81": "O78 1.62, O57 1.64, F129 1.67, C113 1.85", "O85": "H132 0.97, Si61 1.64", "F129": "Si81 1.67", "H130": "F131 0.95", "F131": "H130 0.95", "H132": "O85 0.97"}, "bader_charges_e": {"Si81": 3.13, "O85": -1.49, "F129": -0.86, "H130": 0.8, "F131": -0.82, "H132": 0.69}, "gap_eV": {"r²SCAN+rVV10": 6.58, "HSE06-D3(BJ)": 7.31}, "dipole_e_Å": 0.6}, {"state": "the path's end", "is": "a minimum", "energy_eV": 0.25, "lengths_Å": {"Si81–F129": 1.63, "F131–H130": 0.94, "O85–H132": 0.97, "F129–H130": 1.63, "F131–H132": 1.95, "Si81–O85": 2.99}, "stiff_vibrations_per_cm": [1443, 1457, 3032, 3108, 3177, 3669, 3755], "bonded_neighbours_Å": {"Si81": "O78 1.61, O57 1.61, F129 1.63, C113 1.84", "O85": "H132 0.97, Si61 1.62", "F129": "Si81 1.63", "H130": "F131 0.94", "F131": "H130 0.94", "H132": "O85 0.97"}, "bader_charges_e": {"Si81": 3.13, "O85": -1.48, "F129": -0.86, "H130": 0.81, "F131": -0.82, "H132": 0.68}, "gap_eV": {"r²SCAN+rVV10": 6.48, "HSE06-D3(BJ)": 7.3}, "dipole_e_Å": 0.63}, {"state": "the surface after the step", "is": "a minimum", "lengths_Å": {"Si81–F129": 1.62, "O85–H132": 0.96, "Si81–O85": 3.3}, "stiff_vibrations_per_cm": [1441, 1453, 3037, 3110, 3159, 3754], "bonded_neighbours_Å": {"Si81": "O78 1.60, O57 1.61, F129 1.62, C113 1.83", "O85": "H132 0.96, Si61 1.62", "F129": "Si81 1.62", "H132": "O85 0.96"}, "bader_charges_e": {"Si81": 3.13, "O85": -1.48, "F129": -0.85, "H132": 0.68}, "gap_eV": {"r²SCAN+rVV10": 6.57, "HSE06-D3(BJ)": 7.24}, "band_edges_from_the_vacuum_eV": {"r²SCAN+rVV10": {"highest_filled": -7.22, "lowest_empty": -0.65}, "HSE06-D3(BJ)": {"highest_filled": -8.02, "lowest_empty": -0.78}}, "dipole_e_Å": 0.75}, {"state": "the leaving gas", "is": "a molecule of HF", "lengths_Å": {"F131–H130": 0.92}, "stiff_vibrations_per_cm": [4051], "bonded_neighbours_Å": {"H130": "F131 0.92", "F131": "H130 0.92"}, "bader_charges_e": {"H130": 0.76, "F131": -0.76}, "homo_lumo_gap_eV": {"r²SCAN+rVV10": 9.72, "HSE06-D3(BJ)": 10.73}}]}, "structures": {"about": "Positions in Å of the reacting groups and the atoms that hold them, with the vacuum along +z. The minima and saddles are r²SCAN+rVV10's. The slab is periodic in its plane, so two bonded atoms may be printed a cell apart.", "the path's start": "O57 5.60 11.36 11.74; Si61 7.61 14.00 11.72; O78 3.95 13.12 12.38; Si81 5.17 12.30 13.07; O85 6.74 13.20 12.94; C113 4.99 10.92 14.30; F129 4.97 13.48 14.50; H130 6.07 13.91 15.15; F131 7.05 14.13 15.27; H132 7.01 13.59 13.83", "the saddle": "O57 5.62 11.28 11.86; Si61 7.71 14.02 11.67; O78 3.86 13.03 12.47; Si81 4.91 12.01 13.15; O85 6.96 13.21 12.88; C113 4.38 10.57 14.17; F129 5.25 12.92 14.50; H130 6.32 13.75 15.34; F131 7.16 14.17 15.47; H132 7.22 13.57 13.75", "the path's end": "O57 5.59 11.24 11.90; Si61 7.91 14.03 11.61; O78 3.71 12.90 12.49; Si81 4.78 11.87 13.14; O85 7.53 13.00 12.80; C113 4.24 10.57 14.31; F129 5.48 12.86 14.22; H130 6.49 13.71 15.16; F131 7.30 14.11 15.44; H132 7.68 13.34 13.68"}, "notes_on_the_results": {"doubts": ["The path's start lies 1.06 eV above the adsorbed complex. No path up to it was converged, so a higher saddle may lie there.", "At the path's start F129–H130 and F131–H132 parted already. No saddle was located for that, and one may lie higher."]}, "run_times": ["search for the lowest product with the learned potential PET-MAD and D3(BJ), 2 runs (130 to 132 atoms): 506 to 651 s each on 16 vCPUs (AMD EPYC).", "search for the step's paths with the learned potential PET-MAD and D3(BJ) (132 atoms): 6,645 s on 16 vCPUs (AMD EPYC).", "starts for a second search with the learned potential PET-MAD and D3(BJ) (132 atoms): 468 s on 8 vCPUs (AMD EPYC).", "searches for saddles and their ends with a learned potential, and not DFT (132 atoms): 67 s on one shared H100.", "single points on a second search's paths with the learned potential PET-MAD and D3(BJ) (132 atoms): 201 s on 4 vCPUs (AMD EPYC).", "first guesses at the step's saddles with the learned potential PET-MAD and D3(BJ) (130 atoms): 521 s on 16 vCPUs (AMD EPYC).", "relaxations with a learned potential, and not DFT (130 atoms): 53 s on one shared H100.", "checks of the proposed structures with the learned potential PET-MAD and D3(BJ) (130 atoms): 30 s on 8 vCPUs (AMD EPYC).", "search for adsorbed complexes with the learned potential PET-MAD and D3(BJ), 2 runs (132 atoms): 574 to 701 s each on 16 vCPUs (AMD EPYC).", "single points of a molecule or a capped cluster in HSE06-D3(BJ), ωB97M-V, r²SCAN+rVV10, in a triple-zeta basis, in PySCF, 7 runs (2 to 18 atoms): 6 to 128 s each on 8 vCPUs (AMD EPYC).", "CCSD(T) of a molecule or a capped cluster in a triple-zeta basis, with MP2 in a quadruple-zeta one, in PySCF, 3 runs (2 to 14 atoms): 7 to 143 s each on 8 vCPUs (AMD EPYC, Intel Xeon).", "CCSD(T) of a molecule or a capped cluster in a triple-zeta basis, with MP2 in a quadruple-zeta one, in PySCF, 4 runs (16 to 18 atoms): 228 to 821 s each on 16 vCPUs (AMD EPYC)."]}